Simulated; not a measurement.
{"formula": "BaZnSn", "space_group": "P6_3/mmc", "property": "phonon-limited electrical resistivity", "method": {"name": "Harmonic phonons and their coupling to the electrons by linear response in r²SCAN, without spin–orbit coupling, and then the Boltzmann equation, whose result our own script scales to the converged plasma energy", "program": "dft", "known_error": "In our tests it gave 0.35 to 1.6 times the measured resistivities of 37 compounds, and typically 0.85 times."}, "notes": ["The mesh of phonons stands for a supercell 14 Å wide. The electrons' smearing of 0.4 eV, with which the phonons were calculated, can hide a weak charge-density wave. For the sums over the Fermi surface, the phonons and their coupling were interpolated onto a much denser mesh.", "The resistivity that is given without an axis is the inverse of the conductivity's mean over directions, the mean free path is a mean too, and the plasma energy a root mean square.", "In our tests on 20 superconductors, λ in r²SCAN was typically 1.5 times the value inferred from experiment."], "caution": "Some of these results are doubtful; see the notes after them.", "values": {"resistivity_300K_microohm_cm": 76, "resistivity_by_axis_300K_microohm_cm": {"a": 58, "c": 200}, "resistivity_rise_300K_percent_per_K": 0.35, "resistivity_77K_microohm_cm": 15, "resistivity_of_8nm_wire_along_best_of_three_axes_300K_microohm_cm": 130, "current_weighted_mean_free_path_300K_nm": 14, "drude_lifetime_300K_fs": 27, "electronic_thermal_conductivity_by_wiedemann_franz_300K_W_per_m_K": 9.7, "plasma_energy_eV": 1.5, "plasma_energy_by_axis_eV": {"a": 1.8, "c": 0.9}, "root_mean_square_fermi_speed_1e6_m_per_s": 0.43, "states_of_both_spins_at_fermi_level_per_eV_per_atom": 0.16, "electron_phonon_coupling_lambda": 0.13, "transport_electron_phonon_coupling": 0.17, "phonon_energy_below_which_half_of_the_transport_coupling_lies_meV": 11, "phonon_energy_below_which_half_of_the_resistivity_at_77K_lies_meV": 10}, "structure": {"cell": {"a": 4.692, "c": 9.977}, "sites": [["Ba", "2a", 0, 0, 0], ["Zn", "2c", "1/3", "2/3", 0.25], ["Sn", "2d", "1/3", "2/3", 0.75]], "relaxed_in": "r²SCAN", "starting_structure": "a measured one from the Crystallography Open Database"}, "ground_state": {"method": "r²SCAN", "program": "dft", "energy_above_hull_meV_per_atom": 0, "magnetic_order": "none"}, "notes_on_the_results": {"notes": ["In μΩ cm, the resistivity is 1207 times the transport coupling, λ_tr, over the square of the plasma energy in eV, times 0.98 for how fully 300 K excites the phonons, and times 0.91 for the rest: the current favours the states that scatter least, and the bands change within kT of the Fermi level. The rise with temperature and the value at 77 K are by Ziman's formula, which at 77 K lay 10 to 80% above the full Boltzmann equation in our tests.", "The wire is a square one along a, the best of three directions at right angles, whose walls scatter every electron diffusely. Wires in other directions may differ: in our two tests on cubic metals, they gave up to 7% more in NiAl, and about twice as much in ReO₃.", "The mean free path isn't scaled to the converged plasma energy, and its convergence with the mesh for the Fermi surface wasn't checked. With an eighth of the points on the mesh for the Fermi surface, the resistivity comes out within 1%, and the wire's differs by under 1%. The full mesh's density of states is within 3% of the converged one. The phonons' own mesh wasn't refined. At q = (0.5, 0, 0) and q = (0.5, 0, 0.5) in the reciprocal axes of the cell that is given, where a distortion would double the primitive cell, the phonons are merely interpolated, so an instability there could be missed."]}, "run_times": {"this_property": ["r²SCAN single point, 2 runs (6 atoms): 6 s (75 k-points) and 11 s (605 k-points) on 4 vCPUs (AMD EPYC).", "r²SCAN relaxation (6 atoms, 256 k-points, 2 steps): 10 s on 4 vCPUs (AMD EPYC).", "r²SCAN DFPT electron–phonon coupling with its ground state, Boltzmann resistivity and Eliashberg equations (6 atoms, 144 k-points, 18-point q-mesh, 3,888-point fine k- and q-mesh): 19 min on 16 vCPUs (Intel Xeon).", "Together these used 5.0 vCPU-hours."]}}